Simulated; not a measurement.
{"molecule": "TiCl3(OSiH3)", "what": "The cross section and rate for the ionisation of trichloro(siloxo)titanium by electrons, with its polarisability, in the gas", "formula": "H3Cl3OSiTi", "ligands": {"OSiH3": "siloxo"}, "about": "Each species is calculated as one molecule in vacuum, in its lowest form found. Molecules are chosen to fill series, and some have never been made.", "series": ["The ions of MCl3(OSiH3), in the gas", "The ions of TiCl3X, in the gas"], "method": {"structure": "The lowest form found of the neutral, a singlet, from starts that the learned potential OrbMol-v2 proposed. It was relaxed in ωB97X-D3(BJ), in PySCF.", "cross_section": "The binary-encounter-Bethe (BEB) model of Kim and Rudd (Phys. Rev. A 50, 3954), a formula with no fitted constant, on the binding and kinetic energies of Hartree–Fock orbitals from PySCF 2.15.1. Those are in def2-TZVP. The level with the largest share (95%) of the orbital that ωB97X-D3(BJ)'s ion lacks is moved to ωB97M-V's vertical ionisation energy, as is any that lies above that, and the others keep Hartree–Fock's energies, which are often too deep. The rates depend strongly on those levels, so they're rougher than the peak. It's the total over all the ions that a collision gives, but leaves out excitation followed by autoionisation. Orbitals of like energies are listed together. Atoms beyond Ne have that basis uncontracted, and SBKJC core potentials, after Huo and Kim (Chem. Phys. Lett. 319, 576). Ionisation from those cores is left out.", "on_G₀W₀'s_levels": "The same sum, on ωB97X-D3(BJ)'s orbitals in that basis, with their binding energies from PySCF's G₀W₀ (density-fitted, by analytic continuation), and with no level moved. Each estimates a band of the photoelectron spectrum, without spin–orbit coupling, though beyond about 20 eV a real band often breaks up into satellites. Levels that DFT puts deeper than 40 eV only keep DFT's energies, and are marked so. A level's make-up is Löwdin's, in the free atoms' orbitals.", "dipole_and_polarisability": "ωB97M-V without its VV10 term, in PySCF, with all electrons in x2c-TZVPPall and diffuse functions. The polarisability is the electronic part alone, from the dipole in small static fields."}, "checks_against_measurements": ["On 1 measured peak cross section of a transition metal's compound, BEB on Hartree–Fock's levels is off by 0.30 Å² (2.0%), but that is too few to judge. BEB on G₀W₀'s levels is off by 9.7%.", "The rates, and the cross sections away from the peak, aren't checked.", "On 23 measured first photoelectron bands of transition metals' compounds (mostly closed shells), G₀W₀ is off by a mean of 0.25 eV (2.6%) and at most 0.7 eV, which passes the limit of 5% that was set beforehand. Their deeper levels aren't checked.", "On 16 measured polarisabilities (of hydrides, halides, three metallocenes and OsO4), ωB97M-V is off by a mean of 0.31 Å³ (3.6%), which passes the limit of 6% that was set beforehand, as do its trends. It had no case like this one, so this counts as unchecked."], "vertical_ionisation_energy_eV": {"ωB97M-V": 11.44, "PBE0-D3(BJ)": 10.98, "r²SCAN-D4": 10.62, "B2GP-PLYP-D3(BJ)": 11.26, "CCSD(T)": 11.43}, "Hartree–Fock_orbitals_[binding_eV,kinetic_eV,electrons]": [[12.5, 24.2, 2, "moved to the ionisation energy"], [12.7, 27.6, 4], [13.5, 21.8, 6], [13.8, 23.0, 4], [14.5, 32.4, 4], [14.9, 25.7, 2], [16.5, 47.2, 4], [17.2, 38.5, 2], [21.0, 34.7, 2], [29.6, 16.2, 6], [36.4, 76.2, 2], [54.9, 66.4, 6], [85.3, 37.7, 2], [560.5, 794.4, 2]], "BEB_cross_section_Å²": {"12 eV": 0.0604, "15 eV": 1.32, "20 eV": 5.37, "30 eV": 11.0, "50 eV": 15.5, "70 eV": 16.5, "100 eV": 16.1, "200 eV": 12.8, "500 eV": 7.51, "1000 eV": 4.55}, "its_peak": {"eV": 75, "Å²": 16.6}, "BEB_rate_coefficient_for_Maxwellian_electrons_m³_per_s": {"kT = 2 eV": {"value": 1.8e-16, "with_the_methods'_highest_and_lowest_ionisation_energies": [1.8e-16, 2.2e-16]}, "kT = 3 eV": {"value": 2.1e-15, "with_the_methods'_highest_and_lowest_ionisation_energies": [2.1e-15, 2.3e-15]}, "kT = 5 eV": {"value": 1.8e-14, "with_the_methods'_highest_and_lowest_ionisation_energies": [1.8e-14, 1.9e-14]}, "kT = 10 eV": {"value": 1.1e-13, "with_the_methods'_highest_and_lowest_ionisation_energies": [1.1e-13, 1.1e-13]}}, "on_G₀W₀'s_levels": {"G₀W₀_levels_[binding_eV,kinetic_eV,electrons,make-up]": [[11.6, 24.5, 2, "100% Cl 3p"], [11.8, 30.3, 4, "72% Cl 3p"], [12.6, 23.8, 6, "55% Cl 3p, 22% H 1s"], [12.9, 24.4, 4, "72% Cl 3p"], [13.2, 35.6, 4, "77% Cl 3p"], [13.6, 26.5, 2, "86% Cl 3p"], [14.6, 45.1, 4, "60% O 2p"], [15.6, 46.4, 2, "46% O 2p, 23% H 1s"], [19.0, 30.3, 2, "34% Si 3s, 31% O 2p"], [24.7, 16.4, 6, "91% Cl 3s"], [30.5, 76.8, 2, "77% O 2s"], [46.9, 65.1, 6, "97% Ti 3p", "DFT's"], [72.2, 37.1, 2, "97% Ti 3s", "DFT's"], [524.2, 793.8, 2, "100% O 1s", "DFT's"]], "BEB_cross_section_Å²": {"12 eV": 0.0789, "15 eV": 2.3, "20 eV": 7.01, "30 eV": 13.2, "50 eV": 18.1, "70 eV": 19.0, "100 eV": 18.4, "200 eV": 14.4, "500 eV": 8.41, "1000 eV": 5.08}, "its_peak": {"eV": 72, "Å²": 19.0}, "BEB_rate_coefficient_for_Maxwellian_electrons_m³_per_s": {"kT = 2 eV": 2.9e-16, "kT = 3 eV": 3e-15, "kT = 5 eV": 2.3e-14, "kT = 10 eV": 1.3e-13}, "agreement": "Its first level, at 11.62 eV, is 1% above ωB97M-V's vertical ionisation energy without its spin–orbit shift. Its peak is 15% above that on Hartree–Fock's levels, and its rate at kT = 3 eV is 44% above theirs."}, "in_ωB97M-V": {"dipole_moment_D": 2.49, "mean_polarisability_Å³": 16.4}, "atoms_in_ωB97X-D3(BJ)_Å": "Ti 0.000 0.000 0.000; Cl 1.676 0.227 1.370; Cl -1.290 1.750 0.103; Cl -1.131 -1.793 0.492; Si 1.208 -0.294 -3.162; O 0.617 -0.152 -1.615; H 0.738 0.871 -3.941; H 2.684 -0.316 -3.088; H 0.691 -1.554 -3.736", "run_times": ["ωB97X-D3(BJ) relaxations of a neutral species, with its vibrations, and its single points in four functionals and with spin–orbit coupling, and its ions at that structure, its Hartree–Fock orbitals and its dipole in small fields, in PySCF (9 atoms): 886 s on 8 vCPUs (AMD EPYC).", "ωB97X-D3(BJ) single points of a neutral and its cation, with the neutral's Hartree–Fock orbitals and G0W0 levels, in PySCF (9 atoms): 125 s on 4 vCPUs (Intel Xeon)."]}